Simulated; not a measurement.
{"film": "amorphous In–Ga oxide (In:Ga = 1:5)", "defect": "one added H", "method": "Plane-wave PAW DFT in VASP 6.6.1, with the potentials In_d, Ga_d_GW, Zn, O and H, at 450 eV, in a periodic amorphous cell of about 72 metal atoms, made self-consistent at the one k-point (¼, ¼, ¼). Each run begins with a rough one in PBEsol, which in a charged cell gives a BRMIX warning, as it starts from neutral atoms. Every run is a single point at a structure that r²SCAN relaxed in our DFT code, in a cell that a learned potential had quenched. A defect's structure is a minimum from a search about one site. It needn't be the lowest there, nor its charge the stable one. The cell has one defect for about 100 O, and a uniform background cancels any charge. Its O are matched to the perfect film's by the least movement, which also names any vacant site, and a distance from the defect is from the nearest of that site and its H. r²SCAN and LAK are meta-GGAs, and HSE06 is a screened hybrid. A quadrupole coupling, as NMR sees it, is C_Q = eQV_zz/h, where V_zz is the largest principal value in size of the electric field gradient at the nucleus, with the atoms at rest and no spin. η is that tensor's asymmetry, from 0 to 1, and near 1 the sign of C_Q means little. Q is 2.85783 for ²H, −25.58 for ¹⁷O, 772 for ¹¹⁵In, 107 for ⁷¹Ga and 122 for ⁶⁷Zn, in mb (Pyykkö, Mol. Phys. 116, 1328, 2018), the last good to 8%. The cores are frozen, so their polarisation is left out. The atoms described are any H, any hydroxyl's O, the nearest metal to any H on metal and, where electrons are trapped, the nearby metal or pair of metals whose spheres gain most s electrons in r²SCAN. Beside an H, those must also match the metals that hold the electrons in our DFT code. If that leaves no O or no metal, the most changed one is added, which is that within 4 Å whose 1s level the defect moves most, up or down. In, Ga and Zn count as bonded to O within 2.65, 2.35 and 2.5 Å, and to H within 2.45, 2.2 and 2.25, and H to O within 1.3.", "film's_making": "The film is modelled by 8 cubic, periodic and stoichiometric cells of 180 atoms, with no surface and no hydrogen of their own. A learned potential cooled each from a melt, at 10 K/ps from 1,900 to 700 K, at no pressure. r²SCAN relaxed the cells to zero pressure, though a cube keeps a shear stress of about 1 GPa, and aged them: it put a vacancy (neutral, and +2) or a proton at each O, or a hydride beside each metal atom, relaxed, undid that and relaxed again, and kept any form that was over 0.04 eV lower with no O–O or metal–metal bond. A wider search can still find lower ones. A sputtered or ALD film isn't made so, and its structure may differ.", "known_errors": "Against PySCF's r²SCAN with all electrons in 11 small molecules, the gradients at In, Ga and Zn were on average 10 to 12% too small with the usual potentials, and 2 to 4% with semicore ones, which free the next s and p shells. With either they were about 4% too small at O, and 3% too large at H. In four cells of amorphous InGaZnO₄, semicore potentials raised In's by 10%, Ga's by 9% and Zn's by 4%. No value here is corrected for that. In five defects' cells with the usual potentials, a cutoff of 600 eV or four k-points moved an element's in r²SCAN by under 1% on average. No larger cell was tried, and no second code has repeated a film.", "lab_check": "Against seven measured couplings of Zn, Ga and O in crystalline oxides and hydroxides, r²SCAN's median miss was 20%, which misses our bar of 15%, LAK's 20% and HSE06's 18%. r²SCAN's were 20 to 26% too small at three Ga, 43% at the one Zn, and up to 17% too large at three O. With semicore potentials, which we tried afterwards, its median miss was 18%. We found none at In or H, or in a film.", "series": "Quadrupole couplings: added H atoms in amorphous In–Ga oxide (In:Ga = 1:5)", "cell": {"name": "cell 2, site 177", "atoms_with_no_defect": "In12 Ga60 O108", "side_Å": 12.98, "film's_density_g/cm³": 5.5}, "charge": "−1", "hydrogen_is": "a hydroxyl", "atoms_within_4_Å_of_the_defect_or_described_below,_by_their_numbers_in_this_cell,_xyz_in_Å": "H 180: 0.00 0.00 0.00; O 89: 0.57 0.36 -0.71; O 114: -1.28 -0.57 1.23; Ga 59: 2.10 -0.88 -1.09; In 9: 0.76 2.40 -0.55; O 78: -0.44 2.29 1.26; O 104: 0.63 -1.95 -1.76; Ga 51: -2.54 -0.95 -0.08; O 127: -2.25 -0.12 -1.70; Ga 26: -1.56 1.13 2.27; Ga 65: -0.36 -1.74 2.48; Ga 48: -0.37 -0.95 -2.95; O 177: 1.48 -1.73 2.41; O 142: -0.34 0.01 3.46; O 109: -0.46 0.82 -3.36; O 165: -0.97 2.88 -1.75; Ga 39: 3.44 -0.01 0.75; Ga 55: -2.11 1.57 -2.41; O 75: -3.10 1.60 1.09; O 96: -2.44 -2.65 -0.78; O 128: 2.52 2.89 0.63; O 150: 2.73 -0.25 -2.78; O 136: -1.15 -3.34 1.80", "about_this_form": ["Its H is bonded as at charge +1, and metals nearby trap the two further electrons. Except in Ga-rich films with no In, such forms nearly always lie over their site's form at +1 in HSE06, even with the Fermi level at the conduction edge."], "nuclei": [{"nucleus": "²H of atom 180", "is": "a hydroxyl's H", "neighbours_(and_how_many_O_each_metal_has)": "nearest O at 0.979 and 1.86 Å; its O has Ga at 2.00 Å (4 O), In at 2.05 Å (6 O)", "C_Q_MHz": {"r²SCAN": 0.248, "LAK": 0.247, "HSE06": 0.249}, "η": {"r²SCAN": 0.06, "LAK": 0.06, "HSE06": 0.06}}, {"nucleus": "¹⁷O of atom 89", "is": "a hydroxyl's O", "neighbours_(and_how_many_O_each_metal_has)": "Ga at 2.00 Å (4 O), In at 2.05 Å (6 O); H at 0.979 Å", "from_the_defect_Å": 0.98, "in_the_perfect_film": "Ga at 1.82 Å (4 O), Ga at 1.85 Å (4 O), In at 2.20 Å (6 O)", "moved_from_there_Å": 1.5, "in_the_perfect_film_in_r²SCAN": {"C_Q_MHz": 6.33, "η": 0.2}, "C_Q_MHz": {"r²SCAN": -6.09, "LAK": -6.35, "HSE06": 6.23}, "η": {"r²SCAN": 0.99, "LAK": 0.87, "HSE06": 0.97}}, {"nucleus": "⁷¹Ga of atom 39", "is": "a metal with a share of the trapped electrons", "neighbours": "O at 1.89, 1.91 and 2.02 Å; nearest metal Ga at 2.43 Å", "from_the_defect_Å": 3.52, "in_the_perfect_film": "O at 1.83, 1.84, 1.85 and 1.93 Å; nearest metal Ga at 3.02 Å", "moved_from_there_Å": 0.29, "s_electrons_gained_in_r²SCAN": 0.15, "in_the_perfect_film_in_r²SCAN": {"C_Q_MHz": 13.7, "η": 0.24}, "C_Q_MHz": {"r²SCAN": -32.6, "LAK": -34.2, "HSE06": -34.1}, "η": {"r²SCAN": 0.45, "LAK": 0.43, "HSE06": 0.45}}], "other_atoms_within_4_Å": {"columns": "the atom (and its neighbours), its distance from the defect in Å, C_Q in MHz in the perfect film in r²SCAN, the same here in r²SCAN, LAK and HSE06, and η here in r²SCAN", "rows": ["O 114 (Ga3) 1.86 5.10 4.00 3.73 4.19 0.71", "Ga 59 (4 O) 2.52 12.5 -22.0 -23.3 -23.0 0.83", "In 9 (6 O) 2.57 290 55 55 57 0.55", "O 78 (InGa2) 2.65 6.53 5.97 5.63 6.19 0.46", "O 104 (InGa2) 2.70 4.70 4.63 4.31 4.83 0.68", "Ga 51 (4 O) 2.72 14.8 12.0 12.0 12.4 0.62", "O 127 (Ga2, was Ga3) 2.82 4.86 -4.98 -4.63 -5.22 0.81", "Ga 26 (6 O) 2.97 -4.3 -9.1 -9.2 -9.4 0.70", "Ga 65 (5 O) 3.05 18.3 17.3 17.4 17.8 0.55", "Ga 48 (4 O, was 5 O) 3.12 21.0 -25.0 -25.4 -25.9 0.98", "O 177 (InGa2) 3.32 4.59 4.42 4.15 4.61 0.82", "O 142 (InGa3) 3.48 -2.68 -2.72 -2.59 -2.79 0.69", "O 109 (Ga3) 3.49 -4.46 -5.09 -4.81 -5.28 0.76", "O 165 (InGa2) 3.51 5.48 4.66 4.36 4.88 0.46", "Ga 55 (5 O) 3.57 -12.4 -17.6 -17.8 -18.4 0.33", "O 75 (Ga3) 3.66 4.44 4.33 4.03 4.56 0.62", "O 96 (Ga3) 3.69 4.99 4.81 4.49 4.98 0.08", "O 128 (InGa2) 3.88 6.13 6.23 5.91 6.39 0.03", "O 150 (InGa2) 3.90 5.17 5.41 5.03 5.63 0.22", "O 136 (Ga3) 3.96 6.70 6.79 6.47 6.93 0.27"]}, "run_times": ["r²SCAN ground state, with core levels and field gradients, in VASP, 2 runs (180 to 181 atoms): 622 to 896 s each on 16 vCPUs (AMD EPYC, Intel Xeon).", "LAK ground state, with core levels and field gradients, in VASP (181 atoms): 1,377 s on 16 vCPUs (AMD EPYC).", "HSE06 ground state, with core levels and field gradients, in VASP (181 atoms): 3,731 s on 16 vCPUs (AMD EPYC)."]}